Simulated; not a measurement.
{"formula": "VFePd4", "space_group": "P4/mmm", "property": "orbital make-up of the electronic states", "method": {"name": "r²SCAN, with Löwdin's projections of the states", "program": "our DFT code", "known_error": "In our tests on 61 crystals, our DFT code and VASP agreed within 0.05 eV on a centre and 1 point on a share nine times in ten, but another choice of orbitals often changes a share by 10 to 60% of itself, and typically moves a centre by 0.1 eV, or by 0.3 for an early metal's d and 0.7 for a metal's p."}, "notes": ["Our DFT code projects the states on free atoms' orbitals, made orthogonal by Löwdin's method, and our own script averages over energy, so counts and shares are approximate.", "A shell's centre is the mean energy of the middle 80% of its filled states, over all its element's atoms, and its marks are the means around their 10% and 90% points. Its count includes its share of the bonds, so a formally empty shell has one too.", "Energies are from the Fermi level, and states are counted down to −12 eV, or −17 for V 3d. A shell may have gaps between its marks, so its centre is a mean and needn't be a level. Weight in a distant band can pull a mark far out, and the centre too.", "Densities of states are of both spins, and are converged to about 5%, except beside narrow peaks and in dips. Those at the Fermi level are averaged over about 0.1 eV, so beside a steep edge they take in its tail.", "The rest of the states lies in shells that aren't named, such as most elements' outer s, or in no orbital, as between the atoms. Most metals' empty p shells aren't projected on, so their neighbours' counts and shares take in part of that weight.", "The remaining notes are on the crystal's structure and ground state.", "r²SCAN puts the magnetic metals Cr, Fe and Co too low in energy beside many of their compounds, so one that has been made can seem unstable, most of all where that element is among its competing phases.", "r²SCAN can give a metal moments that are too large, or that the real one lacks, and can choose the wrong order."], "caution": "The crystal's structure or ground state is in some doubt; see the notes after the results.", "values": {"filled_shells": {"V 3d": {"electrons_per_atom": 3.7, "centre_eV": -1.83, "lower_mark_eV": -4.5, "upper_mark_eV": -0.2}, "Fe 3d": {"electrons_per_atom": 6.4, "centre_eV": -3.49, "lower_mark_eV": -5.4, "upper_mark_eV": -0.8}, "Pd 4d": {"electrons_per_atom": 9.3, "centre_eV": -3.15, "lower_mark_eV": -5.0, "upper_mark_eV": -1.3}}, "states_at_the_fermi_level_per_eV_per_atom": 0.71, "mean_states_per_eV_per_atom_in_ranges_from_the_fermi_level": {"−1.5 to 0 eV": 1.03, "−0.3 to 0 eV": 0.82, "0 to 0.3 eV": 0.64, "0 to 1.5 eV": 0.8}, "shares_at_the_fermi_level_percent": {"Pd 4d": 34, "V 3d": 31, "Fe 3d": 19, "the rest": 16}, "states_at_the_fermi_level_per_eV_per_atom_of_its_element": {"V 3d": 1.33, "Fe 3d": 0.81, "Pd 4d": 0.36}}, "structure": {"cell": {"a": 2.752, "c": 11.384}, "sites": [["V", "1a", 0, 0, 0], ["Fe", "1d", 0.5, 0.5, 0.5], ["Pd", "2g", 0, 0, 0.344], ["Pd", "2h", 0.5, 0.5, 0.1616]], "relaxed_in": "r²SCAN", "starting_structure": "a calculated one from the Alexandria database"}, "ground_state": {"method": "r²SCAN", "program": "our DFT code", "energy_above_hull_meV_per_atom": 32, "magnetic_order": "antiferromagnetic"}, "notes_on_the_results": {"notes": ["Within 1.5 eV of the Fermi level the density of states, per eV and atom and averaged over about 0.1 eV, is highest (1.60) at −1.40 eV. Within 1.5 eV of the Fermi level it is lowest (0.62) at +0.15 eV.", "The remaining notes are on the crystal's structure and ground state.", "In its magnetic order, a distortion strains the crystal by up to 0.4%, which is averaged out in the structure that is given."]}, "run_times": {"this_property": ["Our DFT code, r²SCAN single point with density of states (24 atoms, 273 k-points, 864-point k-mesh for the density of states, spin-polarised): 5.4 min on 16 vCPUs (Intel Xeon)."]}}